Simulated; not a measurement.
{"formula": "Tm2V2O7", "space_group": "Fd-3m", "property": "infrared spectrum", "method": {"name": "r²SCAN+U (U = 1 eV on V), from the harmonic vibrations at Γ and the Born charges, with those charges from Berry phases, and with the electronic permittivity in HSE06", "program": "our DFT code", "known_error": "In our tests of r²SCAN on 200 measured infrared and Raman lines of 41 crystals, half of the frequencies were within 1.6% and nine in ten within 7%, soft ones worst, but no intensity was compared with a measurement; none of those tests used our PAW files with 4f in the core or was on a magnet."}, "notes": ["In our tests HSE06's electronic permittivity was 5% below the measured one in MnO, and 7 to 25% below PBEsol+U's in four oxides.", "By symmetry, the optical modes are A1g + Eg + 4T2g, seen in Raman spectra alone; 7T1u, seen in infrared spectra alone; and 3A2u + 3Eu + 2T1g + 4T2u, seen in neither.", "Only a few kinds of bond are examined in naming a mode's motion, so it may also stretch others.", "The lines are at their harmonic, transverse frequencies. Stability away from Γ wasn't calculated. Intensities are areas, averaged over directions and for a mole of the formula as it's written. A relative one has the largest as 100, and is null where symmetry forbids the line. Only the main shares of the kinetic energy are given.", "The remaining notes are on the crystal's structure and ground state.", "Tm is calculated as trivalent, with its 4f electrons held in the core, so their moment and levels are left out. Its PAW file is pslibrary's, regenerated with an added f projector that was set by agreement with VASP.", "Tm's empty 4f level may really lie below the conduction band, and narrow the gap.", "r²SCAN+U can choose the wrong magnetic order, or give one to a crystal that really has none.", "A U can give moments to a compound with one d electron that really has none, as it does the metal SrVO₃, and VO₂, whose ions really pair."], "caution": "Some of these results are doubtful; see the notes after them.", "values": {"infrared_active_lines": 7, "strongest_line_cm-1": 367, "its_intensity_km_per_mol": 6205, "total_intensity_km_per_mol": 18736, "highest_polar_longitudinal_frequency_cm-1": 747, "lines": [{"frequency_cm-1": 43, "symmetry": "T2u", "relative_intensity": null, "raman_active": false, "kinetic_energy": "Tm 99%"}, {"frequency_cm-1": 80, "symmetry": "Eu", "relative_intensity": null, "raman_active": false, "kinetic_energy": "Tm 94%"}, {"frequency_cm-1": 81, "symmetry": "T1u", "relative_intensity": 30, "raman_active": false, "kinetic_energy": "V 73%, Tm 21%"}, {"frequency_cm-1": 116, "symmetry": "T2u", "relative_intensity": null, "raman_active": false, "kinetic_energy": "V 99%"}, {"frequency_cm-1": 120, "symmetry": "T1u", "relative_intensity": 87, "raman_active": false, "kinetic_energy": "Tm 59%, O 37%"}, {"frequency_cm-1": 156, "symmetry": "T1u", "relative_intensity": 44, "raman_active": false, "kinetic_energy": "O 51%, Tm 46%"}, {"frequency_cm-1": 225, "symmetry": "Eu", "relative_intensity": null, "raman_active": false, "kinetic_energy": "O 66%, V 31%"}, {"frequency_cm-1": 228, "symmetry": "T1g", "relative_intensity": null, "raman_active": false, "kinetic_energy": "O 100%"}, {"frequency_cm-1": 247, "symmetry": "A2u", "relative_intensity": null, "raman_active": false, "kinetic_energy": "Tm 84%"}, {"frequency_cm-1": 296, "symmetry": "T2u", "relative_intensity": null, "raman_active": false, "kinetic_energy": "O 100%"}, {"frequency_cm-1": 303, "symmetry": "T1u", "relative_intensity": 30, "raman_active": false, "kinetic_energy": "O 79%, V 18%"}, {"frequency_cm-1": 318, "symmetry": "T2g", "relative_intensity": null, "raman_active": true, "kinetic_energy": "O 100%"}, {"frequency_cm-1": 336, "symmetry": "Eg", "relative_intensity": null, "raman_active": true, "kinetic_energy": "O 100%"}, {"frequency_cm-1": 361, "symmetry": "A2u", "relative_intensity": null, "raman_active": false, "kinetic_energy": "V 52%, O 34%", "motion": "stretches V–O"}, {"frequency_cm-1": 367, "symmetry": "T1u", "relative_intensity": 100, "raman_active": false, "kinetic_energy": "V 60%, O 37%", "motion": "stretches V–O"}, {"frequency_cm-1": 418, "symmetry": "T1g", "relative_intensity": null, "raman_active": false, "kinetic_energy": "O 100%", "motion": "stretches V–O"}, {"frequency_cm-1": 436, "symmetry": "A2u", "relative_intensity": null, "raman_active": false, "kinetic_energy": "O 55%, V 43%"}, {"frequency_cm-1": 457, "symmetry": "T2g", "relative_intensity": null, "raman_active": true, "kinetic_energy": "O 100%"}, {"frequency_cm-1": 459, "symmetry": "T1u", "relative_intensity": 0, "raman_active": false, "kinetic_energy": "O 93%"}, {"frequency_cm-1": 495, "symmetry": "Eu", "relative_intensity": null, "raman_active": false, "kinetic_energy": "V 64%, O 34%", "motion": "stretches V–O"}, {"frequency_cm-1": 528, "symmetry": "A1g", "relative_intensity": null, "raman_active": true, "kinetic_energy": "O 100%"}, {"frequency_cm-1": 557, "symmetry": "T1u", "relative_intensity": 10, "raman_active": false, "kinetic_energy": "O 76%, V 22%", "motion": "stretches V–O"}, {"frequency_cm-1": 601, "symmetry": "T2g", "relative_intensity": null, "raman_active": true, "kinetic_energy": "O 100%"}, {"frequency_cm-1": 615, "symmetry": "T2u", "relative_intensity": null, "raman_active": false, "kinetic_energy": "O 100%", "motion": "stretches V–O"}, {"frequency_cm-1": 766, "symmetry": "T2g", "relative_intensity": null, "raman_active": true, "kinetic_energy": "O 100%", "motion": "stretches V–O"}]}, "structure": {"origin_choice": 2, "cell": {"a": 9.903}, "sites": [["Tm", "16c", 0, 0, 0], ["V", "16d", 0.5, 0.5, 0.5], ["O", "8a", 0.125, 0.125, 0.125], ["O", "48f", 0.4176, 0.125, 0.125]], "relaxed_in": "r²SCAN+U (U = 1 eV on V)", "starting_structure": "a calculated one from the Materials Project"}, "ground_state": {"method": "r²SCAN+U", "program": "our DFT code", "energy_above_hull_meV_per_atom": 33, "magnetic_order_without_4f_moments": "ferromagnetic"}, "notes_on_the_results": {"notes": ["The second strongest line, at 120 cm⁻¹, is 87% as strong as the strongest, so a small error could make them change places.", "The Born charges, as means over directions and each element's atoms, are 3.89 for Tm, 6.54 for V and −2.98 for O. A line's dipole needn't follow from the mean Born charges, since their principal values run from −4.90 to −1.99 for O. A flat surface's strongest phonon polariton, at which the permittivity is −1, lies at 699 cm⁻¹.", "The remaining notes are on the crystal's structure and ground state.", "Learned potentials relaxed some other structures of this formula and put them higher, and DFT didn't calculate them, so one may still be lower."]}, "run_times": {"this_property": ["Our DFT code, r²SCAN+U finite-difference Γ-point phonons with their ground state (22 atoms, 5×5×5 k-mesh, spin-polarised): 3.5 min on 16 vCPUs (AMD EPYC).", "Our DFT code, r²SCAN+U single point with Berry-phase polarisation (22 atoms, 6×6×6 k-mesh, spin-polarised): 22 s on 4 vCPUs (AMD EPYC).", "Our DFT code, r²SCAN+U single point with Berry-phase polarisation, 6 runs (22 atoms, 6×6×6 k-mesh, spin-polarised): 28 to 81 s each on 16 vCPUs (AMD EPYC), summing to 4.5 min.", "Our DFT code, HSE06 single point (22 atoms, 3×3×3 k-mesh, spin-polarised): 80 s on 16 vCPUs (AMD EPYC).", "Our DFT code, HSE06 DFPT permittivity and Born charges with their ground state (22 atoms, 3×3×3 k-mesh, 6×6×6 k-mesh for the field's response in a reduced basis, 2×2×2 k-mesh for the exact exchange in that response, spin-polarised): 14 min on 32 vCPUs (AMD EPYC).", "Together these used 9.7 vCPU-hours."]}}